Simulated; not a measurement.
{"material": "InSe on WSe₂", "family": "stacked monolayers of unlike semiconductors", "design": {"first": "WSe2", "second": "InSe"}, "what": "The band offsets of one monolayer on another. The barrier for an electron is the second sheet's conduction edge less the first's, and for a hole the first's valence edge less the second's. Where a sheet's two faces are of different elements, the one named last faces the other sheet. A polar sheet's free structure may be given either way up. No sheet's stability was tested. Structures are Cartesian, in Å.", "method": "Each free sheet is relaxed in r²SCAN+rVV10 within its structure type, after a rough relaxation in PBEsol. Its band edges against the vacuum are HSE06's, with r²SCAN's shift by spin–orbit coupling. A slightly strained common cell, relaxed in r²SCAN+rVV10, adds the dipole that joining makes. It stands for a twisted or incommensurate stack, on which the spacing and binding depend. The sheets' mixing of states and screening of each other are left out, as are excitons, and an alloy is one ordered cell. All is in VASP, without spin polarisation.", "check_against_measurements": {"summary": "No barrier for electrons was scored against a measurement in this family. Five between dichalcogenides of Mo, W or Pt were missed by 0.07 eV on average (Baranowski 2017, Li 2021, Catanzaro 2023, Zhao 2024, Zhang 2025). The one that was found for another sheet, from MoS₂ into BN, is converted from two measurements for holes that disagree (Xing 2020, Huberich 2026), and the calculation is 1.3 eV under their mean. The barrier for holes failed its check, mostly through doubtful measurements that it missed by up to 2.8 eV, as from WSe₂ into SnS₂ (Zribi 2019). It was 0.4 to 0.5 eV too small into BN from three dichalcogenides (Ulstrup 2019, Sushko 2020, Magorrian 2022), and 0.4 too large from MoSe₂ into PbI₂ (Xiao 2020). From WS₂ into GaS it is 0.97 eV, against 0.58 for stoichiometric GaS and 0.92 for a sulphur-poor film (Lu 2021). The least change below is a guess from those misses. No binding energy was checked.", "properties": {"barrier for electrons": {"bar": "unchecked", "least_change_taken_as_resolved": "0.6 eV"}}, "failed": {"barrier for holes": "an error in a change of 1.12 eV, against a bar of 0.35 and 1.07 for predicting no change, mostly through three doubtful measurements among nine"}}, "caution": "Some of these results are doubtful; see the notes after them.", "first": {"name": "WSe2", "formula": "WSe2", "structure_type": "trigonal prisms, like MoS₂", "edges_against_the_facing_vacuum_eV": {"r2SCAN": {"valence": -5.308, "conduction": -3.622}, "HSE06": {"valence": -5.493, "conduction": -3.472}, "HSE06_with_spin_orbit_shift": {"valence": -5.248, "conduction": -3.527}}, "edges_in_this_cell's_zone": ["K", "K"], "gap_eV": 1.72, "least_direct_gap_eV": 1.72, "vacuum_rise_from_far_to_facing_side_eV": -0.0, "before_relaxing": {"symbols": ["Se", "W", "Se"], "cell": [[3.3667, 0.0, 0.0], [-1.68335, 2.915648, 0.0], [0.0, 0.0, 17.362545]], "positions": [[-0.0, 1.943765, 7.0], [0.0, 0.0, 8.681272], [-0.0, 1.943765, 10.362545]]}, "relaxed": {"symbols": ["Se", "W", "Se"], "cell": [[3.304491, 0.0, 0.0], [-1.652245, 2.861773, 0.0], [0.0, 0.0, 17.333978]], "positions": [[-0.0, 1.907849, 7.0], [-0.0, 0.0, 8.666989], [-0.0, 1.907849, 10.333978]]}}, "second": {"name": "InSe", "formula": "InSe", "structure_type": "like GaSe, with pairs of bonded cations", "edges_against_the_facing_vacuum_eV": {"r2SCAN": {"valence": -6.247, "conduction": -4.191}, "HSE06": {"valence": -6.51, "conduction": -4.098}, "HSE06_with_spin_orbit_shift": {"valence": -6.481, "conduction": -4.092}}, "edges_in_this_cell's_zone": ["0.26 Å⁻¹ from Γ", "Γ"], "gap_eV": 2.388, "least_direct_gap_eV": 2.426, "vacuum_rise_from_far_to_facing_side_eV": 0.0, "before_relaxing": {"symbols": ["Se", "In", "In", "Se"], "cell": [[4.0348, 0.0, 0.0], [-2.0174, 3.494239, 0.0], [0.0, 0.0, 19.238218]], "positions": [[0.0, 2.329493, 7.0], [0.0, 0.0, 8.199109], [0.0, 0.0, 11.039109], [0.0, 2.329493, 12.238218]]}, "relaxed": {"symbols": ["Se", "In", "In", "Se"], "cell": [[4.011502, 0.0, 0.0], [-2.005751, 3.474063, 0.0], [0.0, 0.0, 19.338105]], "positions": [[-0.0, 2.316042, 7.0], [-0.0, 0.0, 8.276036], [-0.0, 0.0, 11.062069], [-0.0, 2.316042, 12.338105]]}}, "alignment": "type II, with electrons in InSe and holes in WSe₂, 1.20 eV apart", "barriers_from_first_into_second_eV": {"electron": -0.522, "hole": 1.19}, "stack": {"principal_strains": [[0.005, 0.005], [-0.005, -0.005]], "spacing_A": 3.533, "rigid_binding_meV_per_A2": 14.25, "rise_of_second_sheet_by_the_dipole_eV": 0.043, "before_relaxing": {"symbols": ["Se", "W", "Se", "Se", "W", "Se", "Se", "W", "Se", "Se", "W", "Se", "Se", "W", "Se", "Se", "W", "Se", "Se", "W", "Se", "Se", "W", "Se", "Se", "W", "Se", "Se", "W", "Se", "Se", "W", "Se", "Se", "W", "Se", "Se", "W", "Se", "Se", "In", "In", "Se", "Se", "In", "In", "Se", "Se", "In", "In", "Se", "Se", "In", "In", "Se", "Se", "In", "In", "Se", "Se", "In", "In", "Se", "Se", "In", "In", "Se", "Se", "In", "In", "Se", "Se", "In", "In", "Se"], "cell": [[11.974659, 0.0, 0.0], [5.987329, 10.370359, 0.0], [0.0, 0.0, 25.948083]], "positions": [[10.592968, 8.243106, 7.0], [9.211276, 9.57264, 8.666989], [10.592968, 8.243106, 10.333978], [13.816914, 7.445386, 7.0], [12.435223, 8.77492, 8.666989], [13.816914, 7.445386, 10.333978], [5.066202, 6.647666, 7.0], [15.659169, 7.9772, 8.666989], [5.066202, 6.647666, 10.333978], [8.290149, 5.849946, 7.0], [6.908457, 7.17948, 8.666989], [8.290149, 5.849946, 10.333978], [11.514096, 5.052226, 7.0], [10.132404, 6.38176, 8.666989], [11.514096, 5.052226, 10.333978], [2.763383, 4.254506, 7.0], [13.35635, 5.58404, 8.666989], [2.763383, 4.254506, 10.333978], [5.98733, 3.456787, 7.0], [4.605638, 4.78632, 8.666989], [5.98733, 3.456787, 10.333978], [9.211277, 2.659067, 7.0], [7.829585, 3.9886, 8.666989], [9.211277, 2.659067, 10.333978], [12.435223, 1.861347, 7.0], [11.053531, 3.19088, 8.666989], [12.435223, 1.861347, 10.333978], [3.684511, 1.063627, 7.0], [2.302819, 2.39316, 8.666989], [3.684511, 1.063627, 10.333978], [6.908458, 0.265907, 7.0], [5.526766, 1.59544, 8.666989], [6.908458, 0.265907, 10.333978], [16.119733, 9.838546, 7.0], [8.750712, 0.79772, 8.666989], [16.119733, 9.838546, 10.333978], [7.369021, 9.040826, 7.0], [0.0, 0.0, 8.666989], [7.369021, 9.040826, 10.333978], [6.297329, 5.931311, 18.948083], [4.301553, 7.083573, 17.672047], [4.301553, 7.083573, 14.886014], [6.297329, 5.931311, 13.609978], [10.288882, 5.931311, 18.948083], [8.293106, 7.083573, 17.672047], [8.293106, 7.083573, 14.886014], [10.288882, 5.931311, 13.609978], [14.280435, 5.931311, 18.948083], [12.284659, 7.083573, 17.672047], [12.284659, 7.083573, 14.886014], [14.280435, 5.931311, 13.609978], [4.301553, 2.474524, 18.948083], [2.305776, 3.626786, 17.672047], [2.305776, 3.626786, 14.886014], [4.301553, 2.474524, 13.609978], [8.293106, 2.474524, 18.948083], [6.297329, 3.626786, 17.672047], [6.297329, 3.626786, 14.886014], [8.293106, 2.474524, 13.609978], [12.284659, 2.474524, 18.948083], [10.288882, 3.626786, 17.672047], [10.288882, 3.626786, 14.886014], [12.284659, 2.474524, 13.609978], [8.293106, 9.388097, 18.948083], [0.31, 0.17, 17.672047], [0.31, 0.17, 14.886014], [8.293106, 9.388097, 13.609978], [12.284659, 9.388097, 18.948083], [4.301553, 0.17, 17.672047], [4.301553, 0.17, 14.886014], [12.284659, 9.388097, 13.609978], [16.276212, 9.388097, 18.948083], [8.293106, 0.17, 17.672047], [8.293106, 0.17, 14.886014], [16.276212, 9.388097, 13.609978]]}, "relaxed": {"symbols": ["Se", "W", "Se", "Se", "W", "Se", "Se", "W", "Se", "Se", "W", "Se", "Se", "W", "Se", "Se", "W", "Se", "Se", "W", "Se", "Se", "W", "Se", "Se", "W", "Se", "Se", "W", "Se", "Se", "W", "Se", "Se", "W", "Se", "Se", "W", "Se", "Se", "In", "In", "Se", "Se", "In", "In", "Se", "Se", "In", "In", "Se", "Se", "In", "In", "Se", "Se", "In", "In", "Se", "Se", "In", "In", "Se", "Se", "In", "In", "Se", "Se", "In", "In", "Se", "Se", "In", "In", "Se"], "cell": [[11.974659, 0.0, 0.0], [5.987329, 10.370359, 0.0], [0.0, 0.0, 26.213989]], "positions": [[10.592044, 8.242858, 7.005218], [9.210676, 9.571575, 8.665731], [10.591752, 8.242806, 10.331272], [13.816445, 7.44613, 7.004353], [12.434138, 8.775709, 8.666702], [13.816192, 7.448819, 10.328263], [5.06556, 6.646621, 7.00404], [15.657923, 7.977467, 8.662982], [5.062937, 6.649893, 10.32716], [8.290293, 5.849957, 7.004721], [6.907435, 7.178205, 8.664874], [8.290712, 5.849673, 10.32977], [11.515012, 5.052398, 7.004176], [10.13318, 6.381038, 8.667399], [11.517088, 5.049896, 10.327891], [2.763612, 4.254461, 7.004593], [13.35725, 5.584567, 8.666637], [2.763162, 4.252359, 10.32897], [5.987154, 3.456897, 7.00468], [4.605284, 4.785585, 8.667264], [5.988714, 3.457276, 10.330671], [9.211003, 2.660453, 7.00235], [7.829663, 3.989365, 8.665906], [9.216535, 2.659691, 10.321031], [12.435846, 1.861866, 7.000516], [11.055161, 3.191058, 8.661817], [12.435844, 1.856355, 10.316641], [3.685367, 1.062986, 7.004376], [2.303928, 2.392255, 8.663704], [3.683071, 1.060661, 10.32819], [6.907598, 0.266141, 7.003745], [5.526924, 1.596021, 8.666706], [6.910053, 0.26898, 10.326484], [16.118675, 9.837911, 7.0], [8.750129, 0.799307, 8.660915], [16.118691, 9.842343, 10.314936], [7.369936, 9.039603, 7.002015], [-0.000271, -0.001019, 8.657586], [7.363876, 9.03907, 10.321634], [6.298056, 5.931043, 19.213193], [4.301818, 7.083411, 17.928643], [4.301962, 7.082002, 15.147153], [6.298945, 5.930989, 13.856882], [10.288918, 5.931624, 19.213989], [8.293932, 7.083099, 17.928072], [8.294467, 7.082103, 15.146048], [10.286993, 5.933562, 13.854804], [14.27984, 5.931078, 19.213128], [12.284089, 7.082842, 17.928026], [12.284024, 7.083218, 15.145586], [14.280555, 5.930674, 13.856279], [4.301473, 2.474781, 19.213287], [2.305341, 3.627323, 17.927481], [2.307282, 3.628444, 15.14642], [4.302321, 2.476849, 13.855595], [8.292952, 2.473964, 19.212572], [6.297527, 3.627354, 17.927439], [6.297075, 3.62698, 15.146646], [8.289064, 2.472914, 13.860856], [12.284417, 2.473944, 19.211985], [10.288329, 3.62855, 17.929235], [10.287894, 3.628711, 15.147125], [12.28252, 2.478669, 13.864252], [8.293526, 9.388273, 19.212305], [0.310064, 0.169888, 17.927325], [0.311455, 0.169928, 15.146681], [8.297339, 9.390543, 13.860203], [12.284633, 9.387972, 19.212656], [4.302333, 0.17072, 17.927206], [4.30156, 0.170427, 15.145452], [12.284848, 9.384848, 13.856566], [16.276358, 9.388809, 19.211681], [8.29307, 0.169746, 17.927315], [8.290812, 0.169003, 15.146422], [16.277883, 9.384276, 13.865932]]}}, "notes_on_the_results": {"warnings": ["One barrier is too near zero for this method to settle the type of alignment."]}, "run_times": ["r²SCAN+rVV10 relaxation of a free sheet in VASP, on 10×10 k-points (3 atoms): 314 s on 16 vCPUs (Intel Xeon).", "r²SCAN and HSE06 bands of a free sheet in VASP, on 18×18 k-points (3 atoms): 209 s on 16 vCPUs (Intel Xeon).", "r²SCAN bands of a free sheet with spin–orbit coupling in VASP, on 36×36 k-points (3 atoms): 575 s on 16 vCPUs (AMD EPYC).", "r²SCAN+rVV10 relaxation of a free sheet in VASP, on 8×8 k-points (4 atoms): 367 s on 16 vCPUs (AMD EPYC).", "r²SCAN and HSE06 bands of a free sheet in VASP, on 12×12 k-points (4 atoms): 353 s on 16 vCPUs (AMD EPYC).", "r²SCAN bands of a free sheet with spin–orbit coupling in VASP, on 24×24 k-points (4 atoms): 667 s on 16 vCPUs (AMD EPYC).", "r²SCAN+rVV10 search for the stack's spacing in VASP, on 2×2 k-points (75 atoms): 1,936 s on 60 vCPUs (AMD EPYC).", "r²SCAN+rVV10 relaxation of the stack in VASP, on 2×2 k-points (75 atoms): 1,986 s on 60 vCPUs (AMD EPYC).", "r²SCAN+rVV10 energy and dipole of the stack in VASP, on 2×2 k-points (75 atoms): 978 s on 60 vCPUs (AMD EPYC).", "r²SCAN+rVV10 energy and dipole of the stack's lower sheet in VASP, on 2×2 k-points (39 atoms): 669 s on 60 vCPUs (Intel Xeon).", "r²SCAN+rVV10 energy and dipole of the stack's upper sheet in VASP, on 2×2 k-points (36 atoms): 510 s on 60 vCPUs (AMD EPYC)."]}